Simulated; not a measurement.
{"formula": "SnNb2O6", "space_group": "R3m", "property": "Mössbauer parameters", "of": {"nucleus": "119Sn"}, "method": {"name": "r²SCAN", "program": "dft", "known_error": "In our tests its isomer shifts missed 27 measured ones by 0.12 mm/s on average, and its splittings were typically a quarter off, and too large for tin(II)."}, "notes": ["The parameters are for atoms at rest. Velocities are for the γ ray of 23.87 keV. The splitting has the sign of eQVzz, for the excited level's tabulated quadrupole moment Q of −132 mb (Stone, IAEA, INDC(NDS)-0833, 2021). A site's number counts its element's sites in the structure's order.", "The isomer shift is against CaSnO₃ or SnO₂, from the density at the nucleus by a straight line that is fitted to the measured shifts of 27 sites. How well it ranks similar crystals hasn't been tested.", "Spin–orbit coupling is left out, which can move the gradients at and beside Sn. In our tests it moved some heavy elements' by next to nothing, and Bi's in Bi₂Se₃ by over half.", "The remaining notes are on the crystal's structure and ground state.", "The gap in r²SCAN is typically 20 to 30% too narrow, by our tests."], "caution": "The crystal's structure or ground state is in some doubt; see the notes after the results.", "structure": {"cell": {"a": 10.583, "c": 11.589}, "sites": [["Sn", "3a", 0, 0, 0], ["Sn", "3a", 0, 0, 0.2716], ["Sn", "3a", 0, 0, 0.6116], ["Nb", "18c", 0.0169, 0.3383, 0.1366], ["O", "9b", 0.0892, 0.9108, 0.1287], ["O", "9b", 0.1554, 0.8446, 0.789], ["O", "9b", 0.1799, 0.8201, 0.5136], ["O", "9b", 0.2339, 0.7661, 0.1764], ["O", "18c", 0.0499, 0.381, 0.9837]], "relaxed_in": "r²SCAN", "starting_structure": "a guess, made by putting other elements into another crystal's structure, and relaxing or resizing it with learned potentials"}, "values": {"sites": {"Sn1": {"isomer_shift_mm_per_s": 3.45, "quadrupole_splitting_mm_per_s": 2.02, "Vzz_1e21_V_per_m2": -24.3, "asymmetry": 0, "Vzz_axis": "along c"}, "Sn2": {"isomer_shift_mm_per_s": 3.92, "quadrupole_splitting_mm_per_s": 1.57, "Vzz_1e21_V_per_m2": -18.9, "asymmetry": 0, "Vzz_axis": "along c"}, "Sn3": {"isomer_shift_mm_per_s": 3.32, "quadrupole_splitting_mm_per_s": 1.47, "Vzz_1e21_V_per_m2": -17.8, "asymmetry": 0, "Vzz_axis": "along c"}}, "mean_isomer_shift_mm_per_s": 3.57}, "ground_state": {"method": "r²SCAN", "program": "dft", "energy_above_hull_meV_per_atom": 30, "magnetic_order": "none"}, "notes_on_the_results": {"notes": ["By Löwdin's projections, Sn1's valence shell holds 1.77 s and 1.23 p electrons, of which the p orbital along the axis of Vzz holds 0.60 electrons, and the two across it 0.32 each on average; Sn2's valence shell holds 1.83 s and 1.14 p electrons, of which the p orbital along the axis of Vzz holds 0.51 electrons, and the two across it 0.32 each on average; Sn3's valence shell holds 1.75 s and 1.25 p electrons, of which the p orbital along the axis of Vzz holds 0.58 electrons, and the two across it 0.34 each on average. These counts move charge from anions to cations, so they compare only between sites with like neighbours, and to about 0.03 electron. In our tests such counts followed large changes of a gradient, but not always those of about 10%. In a few test crystals an s electron was worth about +3.6 mm/s of shift, and a p electron −0.4.", "The remaining notes are on the crystal's structure and ground state.", "The crystal lies 30 meV per atom above another structure of this formula, a measured one (COD 9004194) in space group C2/c."]}, "run_times": {"this_property": ["r²SCAN single point with electric field gradients (27 atoms, 5×5×5 k-mesh): 11 s on 16 vCPUs (AMD EPYC).", "r²SCAN single point (27 atoms, 5×5×5 k-mesh): 10 s on 16 vCPUs (AMD EPYC).", "Together these used 5.6 vCPU-minutes."]}}